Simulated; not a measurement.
{"formula": "TaFe4Ni15", "space_group": "P4/mmm", "property": "relaxed structure and formation energy", "method": {"name": "r²SCAN", "program": "dft", "known_error": "On magnetic metals in our tests, it missed measured formation enthalpies by 0.08 eV per atom and volumes by 2% on average. Its competing phases and elements may have used any of our builds. Put on one zero, their energies agreed within 0.13 meV per atom in nine of ten, but about one magnetic run in fifty ended in another state."}, "notes": ["A learned potential took the relaxation's first steps, and DFT finished it. No distortion of lower symmetry was looked for, except any that an order of spins or orbitals brings, so the crystal may be unstable against one.", "The values with spin–orbit coupling rest on a further run, with no atom moved and the spins started along c. All the others leave it out.", "The hull is built from a list of measured and predicted phases of these elements, in the same method. Most of those were relaxed by a learned potential and then loosely by DFT, which in a few left the potential's cell as it was.", "In our tests the cohesive energies of 22 transition metals missed by 0.4 eV per atom on average, and a compound carries its elements' errors in proportion.", "The states at the Fermi level are averaged over about 0.1 eV.", "A label such as Fe1 counts that element's sites, in the structure's order.", "The formation energy is relative to bcc Ta, ferromagnetic bcc Fe and ferromagnetic fcc Ni.", "Our list of phases has no other structure of this formula, so none was compared.", "r²SCAN puts the magnetic metals Cr, Fe and Co too low in energy beside many of their compounds, so one that has been made can seem unstable, most of all where that element is among its competing phases. In our tests, the formation energies of CoSb, Co₂P, Zr₂Co, HfCo₂, FeGe, FeSi and Cr₃Si lay about 0.1 to 0.2 eV per atom above measured ones, but those of Pt's alloys with Cr or Fe (CrPt₃, FePt, FePt₃ and Fe₃Pt) lay about as far below.", "r²SCAN can give a metal moments that are too large, or that the real one lacks, and can choose the wrong order."], "caution": "Some of these results are doubtful; see the notes after them.", "values": {"formation_energy_eV_per_atom": -0.156, "energy_above_hull_meV_per_atom": 16, "cohesive_energy_eV_per_atom": 4.98, "band_gap_eV": 0.0, "states_at_fermi_level_per_eV_per_atom": 0.56, "unenhanced_sommerfeld_coefficient_mJ_per_K2_per_mol_of_atoms": 1.33, "density_g_per_cm3": 9.61, "volume_Å3_per_atom": 11.1, "magnetic_order": "antiferromagnetic", "kind_of_order_is_decided_in_this_method": false, "net_moment_μB_per_formula_unit": 0.0, "formation_energy_with_spin_orbit_eV_per_atom": -0.156, "band_gap_with_spin_orbit_eV": 0.0, "states_at_fermi_level_with_spin_orbit_per_eV_per_atom": 0.57, "dimensions_of_bonding": 3, "is_polar": false, "nearest_neighbours_Å": {"Fe–Ni": 2.46, "Ni–Ni": 2.48, "Ta–Ni": 2.51}, "neighbours": {"Ta": "12 Ni (4 at 2.51 and 8 at 2.56 Å) [cuboctahedron]", "Fe1 and Fe2": "12 Ni at 2.46 to 2.52 Å [cuboctahedron]", "Ni1": "4 Ta at 2.51 Å and 8 Ni at 2.56 Å [cuboctahedron]", "Ni2 and Ni6": "4 Fe at 2.46 to 2.49 Å and 8 Ni at 2.48 to 2.51 Å [cuboctahedron]", "Ni3 and Ni4": "8 Ni at 2.48 to 2.49 Å and 4 Fe at 2.51 Å [cuboctahedron]", "Ni5": "8 Ni (2 at 2.49, 4 at 2.51 and 2 at 2.56 Å), 2 Fe at 2.52 Å and 2 Ta at 2.56 Å [cuboctahedron]"}, "shortest_distances_of_other_pairs_Å": {"Fe–Fe": 3.45, "Ta–Ta": 3.55, "Ta–Fe": 3.64}, "lowest_mixture_of_other_formulas": [{"formula": "FeNi3", "space_group": "Pm-3m", "share_of_atoms": 0.8, "formation_energy_eV_per_atom": -0.13, "structure_is_from": "the Materials Project"}, {"formula": "TaNi3", "space_group": "I4/mmm", "share_of_atoms": 0.2, "formation_energy_eV_per_atom": -0.341, "structure_is_from": "the Materials Project"}], "energy_above_that_mixture_meV_per_atom": 16}, "structure": {"cell": {"a": 3.546, "c": 17.653}, "sites": [["Ta", "1a", 0, 0, 0], ["Fe", "2g", 0, 0, 0.2059], ["Fe", "2g", 0, 0, 0.4016], ["Ni", "1c", 0.5, 0.5, 0], ["Ni", "2e", 0, 0.5, 0.5], ["Ni", "2h", 0.5, 0.5, 0.2034], ["Ni", "2h", 0.5, 0.5, 0.4013], ["Ni", "4i", 0, 0.5, 0.1047], ["Ni", "4i", 0, 0.5, 0.3028]], "relaxed_in": "r²SCAN", "before_relaxation": {"source": "a calculated one from the Alexandria database", "space_group": "P4/mmm", "cell": {"a": 3.583, "c": 17.752}, "sites": [["Ta", "1a", 0, 0, 0], ["Fe", "2g", 0, 0, 0.2065], ["Fe", "2g", 0, 0, 0.4019], ["Ni", "1c", 0.5, 0.5, 0], ["Ni", "2e", 0, 0.5, 0.5], ["Ni", "2h", 0.5, 0.5, 0.204], ["Ni", "2h", 0.5, 0.5, 0.4015], ["Ni", "4i", 0, 0.5, 0.1048], ["Ni", "4i", 0, 0.5, 0.3031]]}}, "notes_on_the_results": {"notes": ["The relaxed crystal is itself among the listed phases, one from Alexandria.", "The magnetic order is undecided, since the lowest states are too close to rank with confidence."]}, "run_times": {"relaxation_and_ground_state": ["The learned potential PET-OMat, first guess at the structure, which DFT may not use (20 atoms): 10 s on 4 vCPUs (AMD EPYC).", "r²SCAN single point, 2 runs (20 atoms): 20 s (256 k-points, light settings) and 24 s (50 k-points, spin-polarised) on 4 vCPUs.", "r²SCAN single point, 31 runs (spin-polarised): from 14 s (20 atoms, 256 k-points, light settings) to 6.8 min (40 atoms, 484 k-points) on 16 vCPUs, summing to 43 min.", "r²SCAN relaxation (20 atoms, 256 k-points, spin-polarised, 5 steps): 21 s on 16 vCPUs (AMD EPYC).", "r²SCAN single point with band energies (40 atoms, 484 k-points, bands at 92 k-points, spin-polarised): 3.3 min on 16 vCPUs (AMD EPYC).", "r²SCAN single point with density of states (40 atoms, 64 k-points, 512-point k-mesh for the density of states, spin-polarised): 60 s on 16 vCPUs (AMD EPYC).", "r²SCAN+SOC single point with density of states (40 atoms, 64 k-points, 512-point k-mesh for the density of states): 10 min on 16 vCPUs (Intel Xeon).", "Together these used 16 vCPU-hours."]}}